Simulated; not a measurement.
{"formula": "La2MgRh3Si4", "space_group": "P-4m2", "property": "orbital make-up of the electronic states", "method": {"name": "r²SCAN, with Löwdin's projections of the states", "program": "our DFT code", "known_error": "In our tests on 61 crystals, our DFT code and VASP agreed within 0.05 eV on a centre and 1 point on a share nine times in ten, but another choice of orbitals often changes a share by 10 to 60% of itself, and typically moves a centre by 0.1 eV, or by 0.3 for an early metal's d and 0.7 for a metal's p."}, "notes": ["Our DFT code projects the states on free atoms' orbitals, made orthogonal by Löwdin's method, and our own script averages over energy, so counts and shares are approximate.", "A shell's centre is the mean energy of the middle 80% of its filled states, over all its element's atoms, and its marks are the means around their 10% and 90% points. Its count includes its share of the bonds, so a formally empty shell has one too.", "Energies are from the Fermi level, and states are counted down to −12 eV, or −17 for La 5d and Si 3p. A shell may have gaps between its marks, so its centre is a mean and needn't be a level. Weight in a distant band can pull a mark far out, and the centre too.", "Densities of states are of both spins, and are converged to about 5%, except beside narrow peaks and in dips. Those at the Fermi level are averaged over about 0.1 eV, so beside a steep edge they take in its tail.", "The rest of the states lies in shells that aren't named, such as most elements' outer s, or in no orbital, as between the atoms. Most metals' empty p shells aren't projected on, so their neighbours' counts and shares take in part of that weight.", "The d shell of La is wide enough to take in part of the neighbours' states, so its weight in the filled states and at the Fermi level can be too high.", "The f shell of La is empty in the free atom, so its count is mixed in from other states, and its weight in the filled states and at the Fermi level depends much on the projection."], "structure": {"cell": {"a": 4.239, "c": 10.257}, "sites": [["La", "2g", 0, 0.5, 0.2606], ["Mg", "1a", 0, 0, 0], ["Rh", "1b", 0.5, 0.5, 0], ["Rh", "2g", 0, 0.5, 0.6159], ["Si", "1c", 0.5, 0.5, 0.5], ["Si", "1d", 0, 0, 0.5], ["Si", "2g", 0, 0.5, 0.8533]], "relaxed_in": "r²SCAN", "starting_structure": "a calculated one from the Alexandria database"}, "values": {"filled_shells": {"La 5d": {"electrons_per_atom": 2.3, "centre_eV": -2.51, "lower_mark_eV": -7.5, "upper_mark_eV": -0.3}, "La 4f": {"electrons_per_atom": 0.2, "centre_eV": -1.81, "lower_mark_eV": -5.2, "upper_mark_eV": -0.2}, "Rh 4d": {"electrons_per_atom": 8.4, "centre_eV": -2.71, "lower_mark_eV": -4.8, "upper_mark_eV": -1.0}, "Si 3p": {"electrons_per_atom": 2.9, "centre_eV": -2.97, "lower_mark_eV": -6.0, "upper_mark_eV": -0.5}}, "states_at_the_fermi_level_per_eV_per_atom": 0.58, "mean_states_per_eV_per_atom_in_ranges_from_the_fermi_level": {"−1.5 to 0 eV": 0.69, "−0.3 to 0 eV": 0.69, "0 to 0.3 eV": 0.51, "0 to 1.5 eV": 0.37}, "shares_at_the_fermi_level_percent": {"Si 3p": 34, "Rh 4d": 32, "La 5d": 23, "La 4f": 3, "the rest": 8}, "states_at_the_fermi_level_per_eV_per_atom_of_its_element": {"La 5d": 0.66, "La 4f": 0.084, "Rh 4d": 0.62, "Si 3p": 0.5}}, "ground_state": {"method": "r²SCAN", "program": "our DFT code", "energy_above_hull_meV_per_atom": 85, "magnetic_order": "none"}, "notes_on_the_results": {"notes": ["Within 1.5 eV of the Fermi level the density of states, per eV and atom and averaged over about 0.1 eV, is highest (0.81) at −0.50 eV. Within 1.5 eV of the Fermi level it is lowest (0.27) at +1.30 eV."]}, "run_times": {"this_property": ["Our DFT code, r²SCAN single point with density of states (10 atoms, 324 k-points, 1,792-point k-mesh for the density of states): 27 s on 16 vCPUs (AMD EPYC)."]}}